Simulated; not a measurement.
{"formula": "In2Ti2O7", "space_group": "C2/m", "property": "point defect", "of": {"defect": "Er on In's site"}, "method": {"name": "r²SCAN supercell at one k-point, searched from several starting structures in PBEsol, corrected for its size, and set against HSE06's band edges, with the 4f electrons of Er held in the core, as many as Er³⁺ has", "program": "VASP 6.6.1, with our DFT code for the band edges and the permittivity, and pydefect 0.10.1 for the correction", "known_error": "This sort of defect wasn't checked systematically, but donors' levels deeper than 0.1 eV were 0.4 eV from measured ones on average, and anion vacancies' 0.6 eV; any level at which the 4f shell of Er gains or loses an electron is missing, and so is any charge that needs one; formation energies were 0.5 eV off for Schottky and Frenkel pairs, nearly all in halides, and a like calculation of neutral oxygen vacancies was 0.8 eV off."}, "notes": ["Charges from +2 to −2 were calculated, in a supercell of 66 atoms whose images lie 10.4 Å apart. There, at one mean-value k-point, away from Γ, VASP relaxed 16 defect structures with PBEsol, and then, with r²SCAN, the best at each charge that the defect held. A relaxation stops, often at its first step in the second functional, once it is predicted to gain under 4 meV more in the first or 8 meV in the second, and that gain is counted. One that runs out of steps may have up to 50 meV left. The size correction (after Kumagai and Oba) uses a static permittivity of 10.6 to 18.1 by axis.", "The 4f electrons of Er are held in the core, so any band edge, level or trapping that they would bring is left out.", "O₂ is taken as no richer than at 1000 K and 1 bar, and all else is at 0 K.", "An electron that might trap itself beside it wasn't sought. Only the nearest neighbours are listed, so longer bonds may be left out. In such a compound of Ti, HSE06's gap may be too wide as well as too narrow, and the levels' depths err with it. The edges' error also passes into the formation energies of charged states, and of those with a shallow or localised carrier.", "The remaining notes are on the crystal's structure and ground state.", "In a wide-gap oxide of Ti, V, Nb, Ta, Mo or W, the gap in r²SCAN is typically 0 to 15% below the measured edge of absorption, by our tests."], "caution": "Some of these results are doubtful; see the notes after them.", "structure": {"cell": {"a": 6.493, "b": 9.064, "c": 5.208, "beta": 100.72}, "sites": [["In", "4g", 0, 0.3117, 0], ["Ti", "4i", 0.2501, 0, 0.3994], ["O", "2c", 0, 0, 0.5], ["O", "4i", 0.429, 0, 0.7271], ["O", "8j", 0.2322, 0.1699, 0.2062]], "relaxed_in": "r²SCAN", "starting_structure": "a calculated one, made by putting other elements into a structure from the Materials Project or the Crystallography Open Database and relaxing it with the learned potential PET-OMat"}, "values": {"host_band_gap_eV": 4.86, "stable_charges": [0], "transition_levels": [], "formation_energy_with_fermi_level_at_valence_band_top_eV": {"0": 0.01}, "formation_energy_with_fermi_level_in_mid_gap_eV": 0.01, "growth_for_these_energies": {"favours_the_defect": "most", "chemical_potentials_from_elements_at_0_K_eV": {"Er": -5.62, "In": 0.0}, "in_equilibrium_with": ["the phases into which the crystal would decompose, in its place", "solid In₂O₃ from the Materials Project", "solid TiO₂ from the Materials Project", "solid Er₂Ti₂O₇ from the Materials Project"]}}, "ground_state": {"method": "r²SCAN", "program": "our DFT code", "energy_above_hull_meV_per_atom": 33, "magnetic_order": "none"}, "notes_on_the_results": {"notes": ["Aligned by the mean electrostatic potential, HSE06's valence-band top lies 0.67 eV below r²SCAN's, and its conduction-band bottom 0.39 eV above r²SCAN's, whose gap is 3.80 eV with the supercell's settings. Unless it is said below, a deep level stays put while those edges move, so its depth changes by that edge's shift.", "At a charge of 0, it has 6 O at 2.17 to 2.28 Å, where In had 6 O at 2.12 to 2.21 Å. At a charge of +1 the defect has the localised hole. It is shared by two O, which close from 2.62 to 2.32 Å and hold 37% and 36% of its orbital.", "At a charge of +2 it or the atoms near it can rearrange, but the best such structure that was found misses being stable by 0.53 eV where it comes nearest: it has 6 O at 2.13 to 2.28 Å, where In had 6 O at 2.12 to 2.21 Å, and lies 0.3 Å off the site, and two O have formed a bond of 1.55 Å.", "These energies put the crystal 33 meV per atom above its competing phases of other formulas, so it is taken as level with them, which narrows the chemical potentials' range or fixes them.", "The following capture's numbers are only for information, and aren't settled, since the energy of one of its two charges isn't. At a charge of +1 the defect can capture an electron from the conduction-band bottom, which frees 4.41 eV. The atoms then move, by 2.8 amu^½ Å in mass-weighted distance, and give 1.15 eV to phonons, so the emission peaks at 3.26 eV. Of that relaxation, 0.28 eV is the correction for the cell's size, mostly for the ions' polarisation beyond it. The motion and its forces are only those within the cell. By the forces that set off that motion, the phonons' mean energy is 64 meV, and so the Huang–Rhys factor is 18. That makes the band 0.64 eV wide at half its height in the cold, and 0.69 eV at 300 K. The two states' parabolas cross 2.3 eV up, which is the classical barrier to capture without light. Any error in HSE06's gap passes into these energies.", "A hole traps itself beside it by 0.45 eV, and in the perfect crystal by 0.47 eV, so the defect hardly binds it, and the energy and levels at a charge of +1 aren't counted.", "These numbers aren't settled, and are only for information. With the Fermi level at the valence-band top, the formation energy came out at 0.09 eV at a charge of +2 and −0.45 eV at +1. A localised carrier's energy is from an orbital of the distorted cell without it, and moves with its band edge from r²SCAN to HSE06. Counted from the valence-band top, the runs put the level (+1/0) at 0.45 eV."]}, "run_times": {"this_property": ["Our DFT code, r²SCAN single point (11 atoms, 64 k-points): 7 s on 4 vCPUs (AMD EPYC).", "Our DFT code, HSE06 single point with band energies (11 atoms, 36 k-points, bands at 5 k-points): 35 s on 16 vCPUs (AMD EPYC).", "Our DFT code, r²SCAN single point with band energies (11 atoms, 144 k-points, bands at 4 k-points): 9 s on 4 vCPUs (AMD EPYC).", "Our DFT code, r²SCAN DFPT Γ-point phonons, permittivity and Born charges with their ground state (11 atoms, 64 k-points, further k-points of its own for the field's response): 20 s on 16 vCPUs (AMD EPYC).", "pydefect, finite-size charge corrections, 20 runs: 2 to 3 s each on 4 vCPUs (AMD EPYC), summing to 46 s.", "Its runs, timed or not, include those on the perfect crystal, and any on an element, but not those behind its hull of competing phases."]}}